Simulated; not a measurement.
{"material": "TaPd₃ on GaN(0001)", "family": "contacts to nitride semiconductors", "design": {"semiconductor": "GaN", "face": "(0001)", "contact": "TaPd3"}, "name": "TaPd₃ on GaN(0001)", "semiconductor": "GaN", "semiconductor_face": "(0001)", "contact": "TaPd3", "contact_structure": "relaxed from COD 1523443", "contact_space_group": "I4/mmm", "spin": "none, so any magnetic order is left out", "terminating_element": null, "segregated_element": null, "method": "Periodic cells of alternating semiconductor and contact, each with two interfaces and its own orientation of the contact, which takes the strain. The learned potential PET-MAD chose each cell's endings and arrangement. Our DFT code then relaxed all but the semiconductor's middle in r²SCAN (PAW, 480 eV). A barrier joins r²SCAN's Fermi level to the bulk's HSE06 band edges through the electrostatic potential in that middle, with spin–orbit coupling in the valence edge. It is the named face's, and the interface energy is the mean of that face's and the opposite one's. The interface energy is against the bulk semiconductor and the strained contact, whose strain energy is the learned potential's, at the chemical potentials given, which are in the middle of any range that is left free, and against the pure element for any added atoms. That with no reservoir has each cell at the potentials that favour it least, of those that the two crystals allow. A relaxation has settled once its forces are under 0.12 eV/Å and the next step promises under 0.03 eV, or once they are under 0.35 eV/Å and two steps have gained under 0.03 eV.", "check_against_measurements": {"summary": "This method failed its comparison with measurements on such contacts. Against published electron barriers of 13 contacts on GaN and AlN, it was 1.16 eV off (root mean square), though studies of n-type and p-type layers differ by more than that among themselves. Within one study, the difference between two contacts was 1.00 eV off, which is worse than the 0.42 eV of predicting none. AlGaN₂, BN, most compounds and interface energies are unchecked. That comparison came before the search was made to favour stoichiometric faces, and a rerun of most of its cases was still worse than predicting none. The calculated gaps of GaN and AlN are 3.15 and 5.61 eV, against a measured 3.43 (Liu et al., MRS Proceedings) and 6.02 (Physical Review B 82, 075208, 2010). So these values are this method's, and aren't known to be a real contact's.", "properties": {}}, "notes": ["on this polar face the barrier is rough, as the potential's slope in the semiconductor's middle is followed in a straight line to the face", "every interface is clean and at 0 K; the search lets the outer 3 to 4 Å of each crystal mix, which for a reactive metal can take up most or all of the contact, as that may be only 11 Å thick", "the search is short and can miss the lowest arrangement, and the barriers have no image lowering or band bending", "the k-mesh is shifted to leave out the zone's centre, so states at a band's very edge aren't sampled; a negative barrier means that the Fermi level lies in the band, and its size is rough", "VASP supplied the band edges' small steps from the k-mesh to the true extrema, and the spin–orbit shift", "in choosing the cells, any more or less N than a stoichiometric face has was priced at whichever end of the semiconductor's range of chemical potentials favours it least", "the search could add or remove outer atoms, so the element that meets the contact needn't be the one that usually ends this face"], "electron_barrier_eV": 0.92, "hole_barrier_eV": 2.23, "hse06_band_gap_eV": 3.15, "interface_energy_J_per_m2": 1.74, "interface_energy_with_no_reservoir_J_per_m2": 2.02, "values_are": "means over the cells", "cells_without_a_result": 0, "barrier_standard_error_eV": 0.43, "barrier_standard_error_is": "from these cells' scatter", "chemical_potentials_against_the_elements_eV": {"Ga": -0.65, "N": -0.65, "Ta": -0.98, "Pd": -0.33}, "cells": [{"contact_face": "(112)", "contact_strains_percent": [0.3, -1.6], "area_angstrom2": 52.8, "formula": "Ga54N54Pd37Ta11", "electron_barrier_eV": 0.49, "hole_barrier_eV": 2.67, "interface_energy_J_per_m2": 1.7, "rough_electron_barrier_at_the_opposite_face_eV": 0.99, "k_mesh": [6, 4, 1], "largest_force_eV_per_angstrom": 0.05, "relaxation_settled": true, "thickest_mixed_layer_angstrom": 0.0, "contact_atoms": 48, "contact_atoms_over_3.6_angstrom_from_the_semiconductors": 32, "structure_from_the_learned_potential": {"lattice_angstrom": [[0.0, 5.523, 0.0], [-9.565, 0.0, 0.0], [-3.347, 1.98, 37.331]], "species": ["Pd", "Ta", "Ta", "Pd", "Pd", "Pd", "Pd", "Pd", "Pd", "Pd", "Pd", "Pd", "Pd", "Ta", "Pd", "Ta", "N", "N", "N", "N", "N", "N", "Ga", "Ga", "Ga", "Ga", "Ga", "Ga", "N", "N", "N", "N", "N", "N", "Ga", "Ga", "Ga", "Ga", "Ga", "Ga", "N", "N", "N", "N", "N", "N", "Ga", "Ga", "Ga", "Ga", "Ga", "Ga", "N", "N", "N", "N", "N", "N", "Ga", "Ga", "Ga", "Ga", "Ga", "Ga", "N", "N", "N", "N", "N", "N", "Ga", "Ga", "Ga", "Ga", "Ga", "Ga", "N", "N", "N", "N", "N", "N", "Ga", "Ga", "Ga", "Ga", "Ga", "Ga", "N", "N", "N", "N", "N", "N", "Ga", "Ga", "Ga", "Ga", "Ga", "Ga", "N", "N", "N", "N", "N", "N", "Ga", "Ga", "Ga", "Ga", "Ga", "Ga", "N", "N", "N", "N", "N", "Ga", "Ga", "Ga", "Ga", "Ga", "Ga", "N", "Ta", "Pd", "Pd", "Pd", "Pd", "Pd", "Pd", "Pd", "Ta", "Pd", "Pd", "Ta", "Pd", "Pd", "Pd", "Pd", "Pd", "Pd", "Ta", "Ta", "Pd", "Pd", "Pd", "Pd", "Pd", "Pd", "Ta", "Ta", "Pd", "Pd", "Pd", "Pd"], "cartesian_positions_angstrom": [[-7.132, 4.979, -15.127], [-4.727, 0.817, -15.082], [0.029, 0.871, -15.062], [-9.522, 3.591, -15.052], [-7.093, 2.223, -15.074], [-4.721, 3.668, -15.009], [-2.284, 4.958, -15.063], [-2.383, 2.209, -15.048], [-7.981, 0.84, -12.91], [-5.454, 2.258, -12.866], [-3.205, 0.713, -12.872], [-0.855, 2.254, -12.848], [-5.688, 4.974, -12.778], [-7.956, 3.427, -12.766], [-0.66, 4.974, -12.779], [-3.165, 3.632, -12.175], [-7.951, 2.888, -10.785], [-4.632, 2.793, -10.748], [-1.746, 2.802, -10.74], [-3.182, 5.331, -10.691], [-6.344, 0.015, -10.659], [-0.027, 5.524, -10.658], [-0.019, 1.87, -10.194], [-6.34, 1.871, -10.168], [-3.188, 1.673, -10.019], [-7.962, 4.717, -10.016], [-4.84, 4.608, -9.954], [-1.531, 4.608, -9.938], [-0.0, 1.864, -8.198], [-6.37, 1.864, -8.185], [-3.186, 1.795, -8.099], [-7.969, 4.627, -8.089], [-4.784, 4.591, -8.045], [-1.588, 4.591, -8.036], [-7.97, 2.772, -7.5], [-9.556, 0.034, -7.456], [-6.38, 0.031, -7.454], [-1.581, 2.736, -7.455], [-4.788, 2.74, -7.452], [-3.188, 5.497, -7.402], [-6.377, 0.01, -5.514], [-7.97, 2.761, -5.543], [-3.188, -0.004, -5.481], [-4.783, 2.753, -5.513], [0.003, 0.011, -5.515], [-1.59, 2.752, -5.515], [-7.97, 4.603, -4.872], [0.008, 1.845, -4.861], [-4.789, 4.599, -4.861], [-6.382, 1.845, -4.862], [-1.585, 4.599, -4.863], [-3.186, 1.841, -4.857], [-7.971, 4.602, -2.917], [0.0, 1.841, -2.917], [-4.783, 4.602, -2.917], [-6.377, 1.841, -2.917], [-1.594, 4.602, -2.917], [-3.188, 1.841, -2.917], [-6.377, 0.0, -2.277], [-7.971, 2.761, -2.277], [-3.188, 0.0, -2.277], [-4.783, 2.761, -2.277], [0.0, 0.0, -2.277], [-1.594, 2.761, -2.277], [-6.377, 0.0, -0.32], [-7.971, 2.761, -0.32], [-3.188, 0.0, -0.32], [-4.783, 2.761, -0.32], [0.0, 0.0, -0.32], [-1.594, 2.761, -0.32], [-7.971, 4.602, 0.32], [0.0, 1.841, 0.32], [-4.783, 4.602, 0.32], [-6.377, 1.841, 0.32], [-1.594, 4.602, 0.32], [-3.188, 1.841, 0.32], [-7.971, 4.602, 2.277], [0.0, 1.841, 2.277], [-4.783, 4.602, 2.277], [-6.377, 1.841, 2.277], [-1.594, 4.602, 2.277], [-3.188, 1.841, 2.277], [-6.377, 0.0, 2.917], [-7.971, 2.761, 2.917], [-3.188, 0.0, 2.917], [-4.783, 2.761, 2.917], [0.0, 0.0, 2.917], [-1.594, 2.761, 2.917], [-6.386, -0.003, 4.882], [-7.98, 2.763, 4.883], [-3.182, -0.004, 4.882], [-4.784, 2.76, 4.908], [-0.001, -0.0, 4.88], [-1.587, 2.763, 4.881], [-7.984, 4.6, 5.518], [-0.001, 1.833, 5.519], [-4.785, 4.626, 5.476], [-6.405, 1.833, 5.478], [-1.582, 4.599, 5.517], [-3.162, 1.834, 5.475], [-7.979, 4.605, 7.478], [-1.59, 4.601, 7.477], [-0.002, 1.835, 7.479], [-4.788, 4.612, 7.477], [-3.178, 1.834, 7.478], [-6.391, 1.832, 7.482], [-4.785, 2.756, 7.78], [-3.173, 5.511, 8.107], [-1.577, 2.769, 8.123], [-7.992, 2.773, 8.123], [-6.399, 5.51, 8.123], [-0.003, 0.004, 8.144], [-3.188, 5.515, 10.029], [-6.388, 5.513, 10.052], [-7.976, 2.768, 10.056], [-1.594, 2.76, 10.065], [-0.01, 0.001, 10.11], [-1.594, 4.591, 10.799], [-9.557, 1.84, 10.816], [-4.777, 4.755, 10.822], [-6.516, 1.77, 10.83], [-8.002, 4.588, 10.828], [-3.057, 1.755, 10.831], [-4.78, 2.768, 10.915], [-4.739, 2.807, 12.987], [-9.548, 2.868, 13.084], [-9.476, 0.084, 13.093], [-7.104, 4.217, 13.147], [-4.768, 0.086, 13.164], [-2.402, 4.18, 13.163], [-7.123, 1.519, 13.189], [-2.354, 1.448, 13.184], [-7.988, 0.04, 15.398], [-5.565, 4.2, 15.446], [-5.562, 1.435, 15.455], [-3.179, 0.063, 15.43], [-0.81, 1.437, 15.464], [-0.815, 4.214, 15.463], [-3.186, 2.828, 15.42], [-7.949, 2.82, 15.46], [-1.611, 0.065, 17.706], [-6.402, 0.061, 17.713], [-6.428, 2.833, 17.679], [-1.626, 2.821, 17.689], [-8.793, 1.44, 17.725], [-4.017, 1.447, 17.723], [-8.798, 4.209, 17.723], [-4.011, 4.202, 17.723], [-0.069, 2.831, 19.959], [-4.86, 2.835, 20.002], [-4.854, 0.054, 19.997], [-0.041, 0.077, 20.029], [-7.247, 4.219, 19.999], [-2.451, 4.212, 19.989], [-7.226, 1.444, 19.989], [-2.47, 1.44, 19.976]]}, "structure_relaxed_in_r2scan": {"lattice_angstrom": [[0.0, 5.523, 0.0], [-9.565, 0.0, 0.0], [-3.331, 2.026, 37.283]], "species": ["Pd", "Ta", "Ta", "Pd", "Pd", "Pd", "Pd", "Pd", "Pd", "Pd", "Pd", "Pd", "Pd", "Ta", "Pd", "Ta", "N", "N", "N", "N", "N", "N", "Ga", "Ga", "Ga", "Ga", "Ga", "Ga", "N", "N", "N", "N", "N", "N", "Ga", "Ga", "Ga", "Ga", "Ga", "Ga", "N", "N", "N", "N", "N", "N", "Ga", "Ga", "Ga", "Ga", "Ga", "Ga", "N", "N", "N", "N", "N", "N", "Ga", "Ga", "Ga", "Ga", "Ga", "Ga", "N", "N", "N", "N", "N", "N", "Ga", "Ga", "Ga", "Ga", "Ga", "Ga", "N", "N", "N", "N", "N", "N", "Ga", "Ga", "Ga", "Ga", "Ga", "Ga", "N", "N", "N", "N", "N", "N", "Ga", "Ga", "Ga", "Ga", "Ga", "Ga", "N", "N", "N", "N", "N", "N", "Ga", "Ga", "Ga", "Ga", "Ga", "Ga", "N", "N", "N", "N", "N", "Ga", "Ga", "Ga", "Ga", "Ga", "Ga", "N", "Ta", "Pd", "Pd", "Pd", "Pd", "Pd", "Pd", "Pd", "Ta", "Pd", "Pd", "Ta", "Pd", "Pd", "Pd", "Pd", "Pd", "Pd", "Ta", "Ta", "Pd", "Pd", "Pd", "Pd", "Pd", "Pd", "Ta", "Ta", "Pd", "Pd", "Pd", "Pd"], "cartesian_positions_angstrom": [[-7.159, 4.924, -15.099], [-4.726, 0.768, -15.044], [0.021, 0.788, -15.052], [-9.55, 3.546, -15.022], [-7.134, 2.172, -15.056], [-4.767, 3.622, -14.992], [-2.32, 4.912, -15.01], [-2.42, 2.169, -14.984], [-7.982, 0.784, -12.881], [-5.47, 2.183, -12.87], [-3.206, 0.648, -12.809], [-0.822, 2.161, -12.857], [-5.696, 4.946, -12.77], [-7.931, 3.405, -12.762], [-0.649, 4.921, -12.76], [-3.149, 3.483, -12.31], [-7.952, 2.873, -10.785], [-4.64, 2.784, -10.71], [-1.745, 2.789, -10.742], [-3.193, 5.39, -10.66], [-6.348, -0.0, -10.629], [-0.026, 5.52, -10.647], [-0.038, 1.87, -10.197], [-6.322, 1.863, -10.173], [-3.195, 1.696, -9.994], [-7.966, 4.708, -10.015], [-4.813, 4.598, -9.983], [-1.57, 4.608, -9.986], [-0.002, 1.864, -8.181], [-6.373, 1.864, -8.163], [-3.185, 1.81, -8.059], [-7.972, 4.621, -8.075], [-4.782, 4.595, -8.038], [-1.594, 4.595, -8.046], [-7.971, 2.768, -7.501], [-9.564, 0.028, -7.474], [-6.376, 0.026, -7.47], [-1.581, 2.748, -7.46], [-4.791, 2.749, -7.456], [-3.188, 5.499, -7.414], [-6.379, 0.01, -5.51], [-7.971, 2.761, -5.53], [-3.187, -0.005, -5.476], [-4.784, 2.756, -5.501], [0.001, 0.012, -5.514], [-1.59, 2.756, -5.505], [-7.972, 4.605, -4.884], [0.006, 1.846, -4.87], [-4.79, 4.601, -4.871], [-6.382, 1.845, -4.87], [-1.586, 4.601, -4.871], [-3.188, 1.842, -4.867], [-7.971, 4.602, -2.917], [0.0, 1.841, -2.917], [-4.783, 4.602, -2.917], [-6.377, 1.841, -2.917], [-1.594, 4.602, -2.917], [-3.188, 1.841, -2.917], [-6.377, 0.0, -2.277], [-7.971, 2.761, -2.277], [-3.188, 0.0, -2.277], [-4.783, 2.761, -2.277], [0.0, 0.0, -2.277], [-1.594, 2.761, -2.277], [-6.377, 0.0, -0.32], [-7.971, 2.761, -0.32], [-3.188, 0.0, -0.32], [-4.783, 2.761, -0.32], [0.0, 0.0, -0.32], [-1.594, 2.761, -0.32], [-7.971, 4.602, 0.32], [0.0, 1.841, 0.32], [-4.783, 4.602, 0.32], [-6.377, 1.841, 0.32], [-1.594, 4.602, 0.32], [-3.188, 1.841, 0.32], [-7.971, 4.602, 2.277], [0.0, 1.841, 2.277], [-4.783, 4.602, 2.277], [-6.377, 1.841, 2.277], [-1.594, 4.602, 2.277], [-3.188, 1.841, 2.277], [-6.377, 0.0, 2.917], [-7.971, 2.761, 2.917], [-3.188, 0.0, 2.917], [-4.783, 2.761, 2.917], [0.0, 0.0, 2.917], [-1.594, 2.761, 2.917], [-6.38, 0.0, 4.874], [-7.974, 2.763, 4.87], [-3.185, -0.001, 4.873], [-4.783, 2.762, 4.885], [0.002, -0.001, 4.862], [-1.589, 2.762, 4.87], [-7.981, 4.603, 5.523], [0.002, 1.832, 5.519], [-4.783, 4.618, 5.497], [-6.394, 1.838, 5.496], [-1.582, 4.604, 5.52], [-3.171, 1.838, 5.493], [-7.978, 4.61, 7.462], [-1.583, 4.609, 7.458], [0.003, 1.831, 7.455], [-4.782, 4.607, 7.477], [-3.184, 1.838, 7.469], [-6.382, 1.838, 7.474], [-4.783, 2.757, 7.878], [-3.164, 5.511, 8.133], [-1.57, 2.773, 8.12], [-7.994, 2.775, 8.129], [-6.398, 5.511, 8.141], [0.002, 0.004, 8.169], [-3.168, 5.518, 10.037], [-6.388, 5.521, 10.049], [-7.984, 2.773, 10.036], [-1.576, 2.765, 10.024], [0.001, -0.004, 10.116], [-1.579, 4.568, 10.854], [-9.562, 1.844, 10.83], [-4.772, 4.792, 10.847], [-6.546, 1.776, 10.854], [-7.985, 4.578, 10.871], [-3.004, 1.762, 10.85], [-4.772, 2.769, 10.838], [-4.723, 2.796, 12.899], [-9.566, 2.86, 13.063], [-9.473, 0.078, 13.14], [-7.108, 4.184, 13.184], [-4.792, 0.07, 13.202], [-2.412, 4.171, 13.188], [-7.114, 1.514, 13.219], [-2.373, 1.469, 13.212], [-8.012, 0.043, 15.344], [-5.582, 4.185, 15.476], [-5.575, 1.44, 15.472], [-3.19, 0.058, 15.412], [-0.812, 1.448, 15.466], [-0.814, 4.2, 15.46], [-3.203, 2.828, 15.459], [-7.955, 2.811, 15.486], [-1.609, 0.052, 17.703], [-6.416, 0.057, 17.721], [-6.419, 2.821, 17.683], [-1.639, 2.814, 17.675], [-8.799, 1.428, 17.714], [-4.02, 1.432, 17.717], [-8.796, 4.202, 17.709], [-4.019, 4.202, 17.726], [-0.083, 2.824, 19.952], [-4.881, 2.824, 20.001], [-4.872, 0.052, 19.999], [-0.062, 0.059, 19.987], [-7.261, 4.21, 20.003], [-2.476, 4.199, 19.982], [-7.251, 1.437, 19.985], [-2.483, 1.43, 19.962]]}}, {"contact_face": "(001)", "contact_strains_percent": [0.3, -3.5], "area_angstrom2": 44.0, "formula": "Ga45N45Pd33Ta9", "electron_barrier_eV": 1.35, "hole_barrier_eV": 1.8, "interface_energy_J_per_m2": 1.79, "rough_electron_barrier_at_the_opposite_face_eV": 2.23, "k_mesh": [6, 4, 1], "largest_force_eV_per_angstrom": 0.082, "relaxation_settled": true, "thickest_mixed_layer_angstrom": 0.0, "contact_atoms": 42, "contact_atoms_over_3.6_angstrom_from_the_semiconductors": 30, "structure_from_the_learned_potential": {"lattice_angstrom": [[0.0, 5.523, 0.0], [-7.971, -2.761, 0.0], [-1.266, 0.409, 37.751]], "species": ["Ta", "Ta", "Pd", "Ta", "Pd", "Pd", "Pd", "Pd", "Pd", "Pd", "Pd", "Pd", "N", "N", "N", "N", "N", "Ga", "Ga", "Ga", "Ga", "Ga", "N", "N", "N", "N", "N", "Ga", "Ga", "Ga", "Ga", "Ga", "N", "N", "N", "N", "N", "Ga", "Ga", "Ga", "Ga", "Ga", "N", "N", "N", "N", "N", "Ga", "Ga", "Ga", "Ga", "Ga", "N", "N", "N", "N", "N", "Ga", "Ga", "Ga", "Ga", "Ga", "N", "N", "N", "N", "N", "Ga", "Ga", "Ga", "Ga", "Ga", "N", "N", "N", "N", "N", "Ga", "Ga", "Ga", "Ga", "Ga", "N", "N", "N", "N", "N", "Ga", "Ga", "Ga", "Ga", "Ga", "N", "N", "N", "N", "N", "Ga", "Ga", "Ga", "Ga", "Ga", "Pd", "Pd", "Pd", "Pd", "Pd", "Pd", "Pd", "Pd", "Pd", "Ta", "Ta", "Ta", "Pd", "Pd", "Pd", "Pd", "Pd", "Pd", "Pd", "Pd", "Pd", "Ta", "Ta", "Ta", "Pd", "Pd", "Pd", "Pd", "Pd", "Pd"], "cartesian_positions_angstrom": [[-3.498, 1.436, -14.675], [-6.167, -1.293, -14.678], [-6.167, 1.498, -14.688], [-0.849, 4.203, -14.659], [-3.501, 4.164, -14.676], [-0.851, 1.432, -14.658], [-4.844, 0.066, -12.789], [-7.438, -0.037, -12.736], [-4.824, 2.817, -12.748], [-2.234, 0.178, -12.713], [-7.536, 2.724, -12.729], [-2.13, 2.931, -12.72], [-6.387, -0.002, -10.704], [-3.159, 0.005, -10.687], [-1.606, 2.761, -10.637], [-7.957, 2.752, -10.627], [-4.78, 2.747, -10.626], [-4.774, -0.927, -10.094], [-0.006, 1.829, -10.065], [-6.368, 1.819, -10.058], [-3.188, 1.827, -10.047], [-1.58, 4.592, -10.045], [-4.779, -0.914, -8.111], [0.001, 1.842, -8.091], [-6.373, 1.836, -8.085], [-1.592, 4.603, -8.079], [-3.187, 1.839, -8.081], [-4.782, 2.766, -7.472], [-6.373, -0.002, -7.468], [-7.965, 2.762, -7.465], [-3.188, -0.0, -7.463], [-1.592, 2.761, -7.462], [-6.374, -0.001, -5.506], [-3.189, -0.001, -5.503], [-4.781, 2.764, -5.509], [0.002, 0.0, -5.503], [-1.592, 2.76, -5.502], [0.003, 1.841, -4.874], [-4.782, -0.921, -4.872], [-6.374, 1.841, -4.876], [-1.592, 4.602, -4.874], [-3.188, 1.842, -4.875], [0.0, 1.841, -2.917], [-4.783, -0.92, -2.917], [-6.377, 1.841, -2.917], [-1.594, 4.602, -2.917], [-3.188, 1.841, -2.917], [-6.377, 0.0, -2.277], [-3.188, 0.0, -2.277], [-4.783, 2.761, -2.277], [0.0, 0.0, -2.277], [-1.594, 2.761, -2.277], [-6.377, 0.0, -0.32], [-3.188, 0.0, -0.32], [-4.783, 2.761, -0.32], [0.0, 0.0, -0.32], [-1.594, 2.761, -0.32], [0.0, 1.841, 0.32], [-4.783, -0.92, 0.32], [-6.377, 1.841, 0.32], [-1.594, 4.602, 0.32], [-3.188, 1.841, 0.32], [0.0, 1.841, 2.277], [-4.783, -0.92, 2.277], [-6.377, 1.841, 2.277], [-1.594, 4.602, 2.277], [-3.188, 1.841, 2.277], [-6.377, 0.0, 2.917], [-3.188, 0.0, 2.917], [-4.783, 2.761, 2.917], [0.0, 0.0, 2.917], [-1.594, 2.761, 2.917], [-6.376, -0.0, 4.875], [-3.191, -0.0, 4.875], [-4.784, 2.761, 4.876], [0.0, -0.001, 4.877], [-1.597, 2.76, 4.877], [0.001, 1.842, 5.501], [-4.784, -0.922, 5.505], [-6.375, 1.84, 5.507], [-1.597, 4.603, 5.501], [-3.192, 1.84, 5.507], [-1.601, 4.603, 7.462], [-7.969, -0.919, 7.462], [-4.785, -0.924, 7.468], [-6.375, 1.838, 7.472], [-3.194, 1.838, 7.472], [-0.005, 0.0, 8.072], [-1.595, 2.762, 8.073], [-6.374, -0.003, 8.092], [-3.196, -0.003, 8.092], [-4.785, 2.765, 8.102], [-0.01, 5.519, 10.036], [-1.593, 2.759, 10.039], [-3.196, -0.008, 10.067], [-6.376, -0.008, 10.067], [-4.786, 2.763, 10.079], [-7.973, -0.927, 10.716], [-1.6, 4.597, 10.72], [-3.171, 1.844, 10.717], [-6.403, 1.845, 10.716], [-4.786, -0.921, 10.81], [-0.791, 0.441, 12.94], [-0.776, 3.204, 12.941], [-3.456, 0.493, 12.956], [-6.08, 0.499, 12.955], [-6.097, 3.276, 12.957], [-3.445, 3.27, 12.956], [-2.109, 1.855, 14.891], [-7.431, 1.857, 14.892], [-4.77, -0.897, 14.916], [-4.769, 1.852, 14.917], [-2.111, 4.622, 14.958], [-7.426, -0.899, 14.959], [-3.443, 3.234, 16.954], [-0.783, 0.476, 16.959], [-6.1, 0.48, 16.955], [-3.44, 0.479, 16.957], [-0.787, 3.238, 16.957], [-6.099, 3.237, 16.957], [-4.771, 1.846, 18.991], [-2.115, 4.616, 18.989], [-7.427, -0.892, 18.99], [-7.428, 1.864, 19.004], [-4.769, -0.908, 19.0], [-2.113, 1.858, 19.004], [-6.099, 3.239, 20.998], [-3.444, 0.464, 21.027], [-0.788, 3.245, 21.031], [-6.1, 0.477, 21.037], [-3.44, 3.225, 21.012], [-0.79, 0.486, 21.008]]}, "structure_relaxed_in_r2scan": {"lattice_angstrom": [[0.0, 5.523, 0.0], [-7.971, -2.761, 0.0], [-1.267, 0.402, 37.734]], "species": ["Ta", "Ta", "Pd", "Ta", "Pd", "Pd", "Pd", "Pd", "Pd", "Pd", "Pd", "Pd", "N", "N", "N", "N", "N", "Ga", "Ga", "Ga", "Ga", "Ga", "N", "N", "N", "N", "N", "Ga", "Ga", "Ga", "Ga", "Ga", "N", "N", "N", "N", "N", "Ga", "Ga", "Ga", "Ga", "Ga", "N", "N", "N", "N", "N", "Ga", "Ga", "Ga", "Ga", "Ga", "N", "N", "N", "N", "N", "Ga", "Ga", "Ga", "Ga", "Ga", "N", "N", "N", "N", "N", "Ga", "Ga", "Ga", "Ga", "Ga", "N", "N", "N", "N", "N", "Ga", "Ga", "Ga", "Ga", "Ga", "N", "N", "N", "N", "N", "Ga", "Ga", "Ga", "Ga", "Ga", "N", "N", "N", "N", "N", "Ga", "Ga", "Ga", "Ga", "Ga", "Pd", "Pd", "Pd", "Pd", "Pd", "Pd", "Pd", "Pd", "Pd", "Ta", "Ta", "Ta", "Pd", "Pd", "Pd", "Pd", "Pd", "Pd", "Pd", "Pd", "Pd", "Ta", "Ta", "Ta", "Pd", "Pd", "Pd", "Pd", "Pd", "Pd"], "cartesian_positions_angstrom": [[-3.506, 1.451, -14.668], [-6.161, -1.31, -14.67], [-6.168, 1.486, -14.675], [-0.845, 4.206, -14.668], [-3.49, 4.177, -14.654], [-0.856, 1.436, -14.646], [-4.841, 0.069, -12.75], [-7.44, -0.04, -12.715], [-4.827, 2.82, -12.751], [-2.23, 0.193, -12.688], [-7.534, 2.722, -12.73], [-2.128, 2.946, -12.706], [-6.38, 0.002, -10.706], [-3.186, -0.002, -10.696], [-1.594, 2.75, -10.649], [-7.972, 2.756, -10.642], [-4.784, 2.747, -10.634], [-4.785, -0.938, -10.077], [0.0, 1.824, -10.056], [-6.375, 1.821, -10.062], [-3.195, 1.827, -10.056], [-1.591, 4.589, -10.055], [-4.783, -0.917, -8.105], [0.001, 1.841, -8.09], [-6.379, 1.837, -8.09], [-1.597, 4.601, -8.089], [-3.188, 1.837, -8.087], [-4.784, 2.762, -7.471], [-6.376, -0.001, -7.464], [-7.971, 2.759, -7.465], [-3.19, -0.001, -7.463], [-1.595, 2.759, -7.463], [-6.376, -0.002, -5.504], [-3.19, -0.001, -5.504], [-4.783, 2.763, -5.508], [-0.0, -0.0, -5.504], [-1.594, 2.761, -5.503], [0.0, 1.84, -4.875], [-4.783, -0.921, -4.874], [-6.376, 1.84, -4.877], [-1.594, 4.602, -4.875], [-3.19, 1.841, -4.876], [0.0, 1.841, -2.917], [-4.783, -0.92, -2.917], [-6.377, 1.841, -2.917], [-1.594, 4.602, -2.917], [-3.188, 1.841, -2.917], [-6.377, 0.0, -2.277], [-3.188, 0.0, -2.277], [-4.783, 2.761, -2.277], [0.0, 0.0, -2.277], [-1.594, 2.761, -2.277], [-6.377, 0.0, -0.32], [-3.188, 0.0, -0.32], [-4.783, 2.761, -0.32], [0.0, 0.0, -0.32], [-1.594, 2.761, -0.32], [0.0, 1.841, 0.32], [-4.783, -0.92, 0.32], [-6.377, 1.841, 0.32], [-1.594, 4.602, 0.32], [-3.188, 1.841, 0.32], [0.0, 1.841, 2.277], [-4.783, -0.92, 2.277], [-6.377, 1.841, 2.277], [-1.594, 4.602, 2.277], [-3.188, 1.841, 2.277], [-6.377, 0.0, 2.917], [-3.188, 0.0, 2.917], [-4.783, 2.761, 2.917], [0.0, 0.0, 2.917], [-1.594, 2.761, 2.917], [-6.377, 0.004, 4.873], [-3.19, 0.005, 4.873], [-4.783, 2.765, 4.876], [-0.001, 0.004, 4.876], [-1.595, 2.765, 4.876], [0.001, 1.846, 5.505], [-4.783, -0.916, 5.506], [-6.377, 1.844, 5.509], [-1.598, 4.607, 5.505], [-3.19, 1.844, 5.51], [-1.601, 4.612, 7.462], [-7.967, -0.911, 7.461], [-4.784, -0.91, 7.461], [-6.378, 1.846, 7.467], [-3.19, 1.847, 7.469], [-0.005, 0.009, 8.09], [-1.59, 2.771, 8.091], [-6.373, 0.005, 8.108], [-3.195, 0.006, 8.109], [-4.784, 2.776, 8.101], [-0.007, 5.526, 10.042], [-1.59, 2.767, 10.044], [-3.195, 0.0, 10.077], [-6.375, -0.002, 10.073], [-4.786, 2.775, 10.05], [-7.972, -0.922, 10.754], [-1.597, 4.604, 10.755], [-3.181, 1.865, 10.736], [-6.389, 1.86, 10.736], [-4.786, -0.925, 10.815], [-0.79, 0.398, 12.956], [-0.78, 3.161, 12.96], [-3.459, 0.491, 12.938], [-6.082, 0.487, 12.939], [-6.094, 3.267, 12.958], [-3.452, 3.272, 12.955], [-2.125, 1.838, 14.896], [-7.418, 1.84, 14.901], [-4.77, -0.9, 14.929], [-4.771, 1.844, 14.877], [-2.112, 4.602, 14.935], [-7.429, -0.914, 14.936], [-3.446, 3.22, 16.956], [-0.783, 0.469, 16.948], [-6.1, 0.471, 16.956], [-3.441, 0.465, 16.952], [-0.788, 3.231, 16.942], [-6.099, 3.226, 16.957], [-4.769, 1.84, 18.981], [-2.114, 4.608, 18.974], [-7.431, -0.9, 18.976], [-7.427, 1.858, 18.994], [-4.771, -0.919, 18.993], [-2.115, 1.847, 18.995], [-6.098, 3.234, 20.993], [-3.446, 0.463, 21.011], [-0.784, 3.234, 21.017], [-6.1, 0.47, 21.03], [-3.438, 3.223, 21.002], [-0.79, 0.476, 20.999]]}}], "notes_on_the_results": {"notes": ["the search could add or remove atoms at the chemical potentials given, as if from a reservoir, and the interface energy includes what that gained; had the two crystals been their only source, with pure elements left over, the same cells would give 2.02 J/m², or less if those elements reacted in turn"]}, "run_times": ["structure search with the learned potential PET-MAD, 2 runs (132 to 156 atoms): 410 to 818 s each on 16 vCPUs (AMD EPYC, Intel Xeon).", "r²SCAN relaxation in our DFT code, 2 runs (132 to 156 atoms): 291 to 582 s each on 16 vCPUs (Intel Xeon).", "r²SCAN single point in our DFT code (156 atoms): 1,517 s on 16 vCPUs (AMD EPYC).", "r²SCAN single point in our DFT code (132 atoms): 299 s on 16 vCPUs (AMD EPYC)."]}